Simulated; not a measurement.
{"material": "amorphous Al₅₉Ba₁₄Hf₁₄Si₁₃ oxynitride with 48% N", "family": "amorphous high-κ oxides", "design": {"base": "Al", "second": "Si", "second_percent": 13, "third": "Hf", "third_percent": 14, "fourth": "Ba", "fourth_percent": 14, "nitrogen": 48}, "nominal_atomic_percent": {"Al": 26.08, "Ba": 6.19, "Hf": 6.19, "N": 26.78, "O": 29.01, "Si": 5.75}, "method": "One cell of this glass, which learned potentials quenched from the melt and DFT then relaxed. One cell's values scatter about the glass's. Springs kept the hot anions from pairing. So fast a quench leaves more disorder than a real glass has, and the composition may really crystallise or unmix. VASP then calculated the cells in r²SCAN+rVV10 at one k-point, without spin. A cell counts as relaxed if no force is over 0.15 eV/Å. A learned potential proposes how the ions follow a strain or a field, and directions in which it slides are pinned. That can leave one cell's modulus a fifth too high. The moduli are Voigt's averages, an upper bound. Neighbours are counted within 1.32 times the cation's usual distance to its three nearest anions, and their means are over the cations. The mean bond length averages each kind of bond's median. The formation energy is from the elements' crystals and molecules, whose runs had their own cutoff and k-meshes, with no correction. The electrons' responses are plain r²SCAN's. The spectrum is of independent electrons on a finer mesh, with the empty bands raised by HSE06's shift. Tauc's line is fitted where α is 30,000 to 200,000 per cm, and no gap is given where it ends well below the cells' lowest transitions. The index is at 633 nm, from ε∞ in a finite field, with that spectrum's dispersion.", "check_against_measurements": {"summary": "Against measurements on dense films and bulk glasses of oxides and oxynitrides, this method's mean error, and its root-mean-square error in a change, were: density 1% low and 5% (45 cases); Young's modulus 18% low and 21% (29 cases); index 1% high and 3% (34 cases); dielectric constant κ 3% low and 37% (76 cases); Tauc gap 13% low and 23% (31 cases, and 1 with no value). Over amorphous materials of all sorts, they were 1% high and 2% for 50 bond lengths, and 1% high and 13% for 53 coordination numbers. No formation energy or thermal conductivity was compared.", "properties": {"density": {"bar": "met", "least_change_taken_as_resolved": "12%"}, "Young's modulus": {"bar": "missed, with an error in a change of 21% (23% among films), against a bar of 11% and 64% for predicting no change", "least_change_taken_as_resolved": "26%"}, "refractive index": {"bar": "missed, with an error in a change of 4.1% among films, against a bar of 3.5% and 19% for predicting no change", "least_change_taken_as_resolved": "7%"}, "dielectric constant κ": {"bar": "missed, with an error in a change of 37% (45% among films), against a bar of 15% and 90% for predicting no change", "least_change_taken_as_resolved": "57%"}, "Tauc gap": {"bar": "missed, with an error in a change of 23%, against a bar of 9% and 39% for predicting no change", "least_change_taken_as_resolved": "26%"}, "mean bond length": {"bar": "missed, with an error in a change of 2.7% among films, against a bar of 2% and 22% for predicting no change", "least_change_taken_as_resolved": "4%"}, "mean coordination number": {"bar": "missed, with an error in a change of 13% (15% among films), against a bar of 10% and 69% for predicting no change", "least_change_taken_as_resolved": "17%"}}}, "atoms_in_the_cell": {"Al": 27, "Ba": 6, "Hf": 6, "N": 27, "O": 30, "Si": 6}, "density_g_per_cm3": 4.598, "youngs_modulus_gpa": 145.268, "mean_coordination": 4.778, "mean_bond_length_angstrom": 2.087, "formation_energy_ev_per_atom": -2.323, "static_dielectric_constant": 12.159, "refractive_index": 1.969, "tauc_gap_ev": 4.356, "bulk_modulus_gpa": 111.647, "shear_modulus_gpa": 56.606, "electronic_dielectric_constant": 3.748, "hse06_gap_between_levels_at_gamma_ev": 3.741, "failures": [], "structure_from_the_learned_potential": {"cubic_cell_side_angstrom": 10.985, "positions_angstrom": {"Al": [[0.111, 4.369, 7.358], [2.96, 5.579, 1.55], [3.852, 5.224, 7.517], [4.285, 8.159, 6.443], [4.126, 9.312, 3.369], [8.56, 3.179, 1.455], [6.502, 8.441, 3.747], [0.326, 6.919, 8.82], [1.8, 10.466, 1.342], [3.239, 6.804, 9.76], [1.544, 7.691, 3.331], [4.052, 6.372, 4.525], [7.244, 9.064, 6.437], [7.133, 2.577, 4.166], [0.039, 3.119, 4.902], [8.882, 0.131, 8.5], [9.469, 8.487, 2.662], [10.465, 1.41, 0.056], [0.869, 7.87, 0.619], [1.618, 7.556, 6.62], [2.068, 2.501, 1.378], [7.156, 2.968, 9.189], [8.453, 2.362, 6.556], [9.381, 8.679, 7.55], [10.364, 0.851, 2.696], [4.27, 3.868, 10.446], [1.626, 5.416, 4.999]], "Ba": [[1.608, 10.357, 8.894], [8.749, 5.678, 5.238], [5.284, 0.798, 6.385], [7.345, 10.768, 1.459], [1.318, 10.598, 5.064], [6.771, 5.844, 1.656]], "Hf": [[0.019, 5.288, 2.114], [9.201, 4.785, 10.098], [6.949, 6.503, 8.334], [1.475, 3.875, 9.901], [4.431, 0.936, 10.543], [4.318, 8.739, 0.522]], "N": [[4.781, 8.083, 4.642], [8.79, 9.312, 9.203], [7.779, 1.598, 8.115], [0.873, 1.052, 1.421], [3.306, 10.455, 0.386], [9.652, 10.203, 3.513], [5.589, 5.743, 7.047], [0.06, 7.395, 2.252], [9.331, 4.89, 1.215], [2.657, 7.198, 0.535], [2.936, 2.454, 10.641], [4.726, 7.904, 9.615], [7.753, 4.664, 8.606], [2.582, 6.101, 3.368], [8.961, 10.224, 6.626], [4.179, 3.574, 6.613], [3.382, 5.04, 9.304], [1.564, 4.387, 1.073], [5.678, 9.073, 7.372], [8.113, 7.48, 6.976], [9.966, 3.381, 6.357], [5.463, 8.704, 2.187], [7.091, 9.805, 4.768], [3.079, 6.341, 6.171], [9.239, 1.528, 1.447], [8.225, 1.381, 4.969], [10.942, 5.185, 8.995]], "O": [[2.752, 9.008, 6.723], [1.784, 3.593, 5.306], [0.733, 9.54, 0.368], [0.036, 4.706, 4.01], [0.105, 1.672, 4.044], [5.861, 10.084, 10.36], [2.363, 9.218, 2.784], [4.468, 4.852, 0.938], [0.555, 5.806, 6.413], [0.042, 8.15, 7.558], [1.632, 3.399, 7.797], [8.036, 7.558, 3.347], [1.993, 7.356, 8.663], [6.931, 3.543, 5.75], [5.467, 2.74, 9.76], [7.622, 3.607, 2.879], [5.301, 5.12, 4.439], [8.847, 8.682, 0.984], [4.027, 0.041, 3.682], [4.221, 10.831, 8.743], [8.154, 6.802, 10.206], [7.866, 3.257, 10.803], [3.149, 2.36, 2.722], [2.594, 1.28, 6.513], [1.019, 7.898, 4.949], [5.501, 2.056, 3.969], [10.592, 7.475, 10.353], [10.694, 3.044, 10.358], [10.294, 0.576, 9.498], [5.197, 1.253, 1.464]], "Si": [[5.528, 4.436, 5.928], [9.027, 8.219, 10.432], [8.577, 10.695, 4.902], [4.45, 1.451, 2.919], [5.183, 9.456, 8.948], [2.636, 2.865, 6.547]]}}, "structure_relaxed_by_dft": {"cubic_cell_side_angstrom": 10.964, "positions_angstrom": {"Al": [[0.122, 4.325, 7.371], [2.964, 5.558, 1.54], [3.854, 5.216, 7.492], [4.257, 8.148, 6.41], [4.11, 9.307, 3.359], [8.552, 3.168, 1.46], [6.48, 8.416, 3.738], [0.312, 6.887, 8.757], [1.795, 10.444, 1.357], [3.229, 6.772, 9.731], [1.559, 7.673, 3.303], [4.056, 6.355, 4.506], [7.235, 9.039, 6.403], [7.135, 2.584, 4.169], [0.052, 3.15, 4.887], [8.866, 0.128, 8.486], [9.458, 8.467, 2.652], [10.442, 1.395, 0.056], [0.861, 7.858, 0.592], [1.634, 7.532, 6.656], [2.067, 2.497, 1.386], [7.138, 2.965, 9.185], [8.439, 2.347, 6.554], [9.356, 8.67, 7.533], [10.361, 0.858, 2.689], [4.258, 3.845, 10.404], [1.575, 5.53, 5.009]], "Ba": [[1.592, 10.328, 8.889], [8.71, 5.673, 5.238], [5.228, 0.776, 6.334], [7.325, 10.743, 1.474], [1.18, 10.548, 5.143], [6.754, 5.802, 1.669]], "Hf": [[0.039, 5.291, 2.119], [9.173, 4.79, 10.089], [6.899, 6.532, 8.331], [1.465, 3.839, 9.885], [4.43, 0.931, 10.52], [4.334, 8.707, 0.499]], "N": [[4.776, 8.074, 4.623], [8.747, 9.296, 9.178], [7.773, 1.595, 8.116], [0.874, 1.058, 1.417], [3.305, 10.409, 0.394], [9.658, 10.183, 3.514], [5.597, 5.721, 7.034], [0.068, 7.394, 2.237], [9.332, 4.879, 1.23], [2.644, 7.181, 0.515], [2.932, 2.425, 10.626], [4.733, 7.846, 9.546], [7.702, 4.677, 8.63], [2.597, 6.092, 3.343], [8.952, 10.212, 6.605], [4.173, 3.564, 6.581], [3.366, 5.013, 9.269], [1.566, 4.366, 1.071], [5.67, 9.048, 7.333], [8.1, 7.468, 6.957], [9.953, 3.362, 6.353], [5.442, 8.676, 2.172], [7.082, 9.79, 4.737], [3.109, 6.362, 6.165], [9.213, 1.509, 1.446], [8.213, 1.375, 4.959], [10.919, 5.156, 9.004]], "O": [[2.727, 9.014, 6.679], [1.764, 3.671, 5.317], [0.72, 9.53, 0.374], [0.009, 4.762, 4.03], [0.12, 1.699, 4.029], [5.845, 10.025, 10.345], [2.331, 9.233, 2.83], [4.467, 4.848, 0.9], [0.576, 5.806, 6.515], [0.049, 8.178, 7.534], [1.635, 3.34, 7.8], [8.018, 7.539, 3.337], [1.986, 7.336, 8.63], [6.939, 3.525, 5.76], [5.447, 2.706, 9.728], [7.644, 3.618, 2.898], [5.329, 5.125, 4.428], [8.83, 8.674, 0.983], [4.065, 0.054, 3.671], [4.223, 10.8, 8.717], [8.124, 6.793, 10.196], [7.823, 3.276, 10.811], [3.155, 2.384, 2.724], [2.571, 1.284, 6.426], [1.027, 7.691, 4.938], [5.5, 2.099, 3.959], [10.567, 7.468, 10.299], [10.657, 3.025, 10.337], [10.291, 0.565, 9.468], [5.198, 1.259, 1.454]], "Si": [[5.533, 4.42, 5.917], [9.005, 8.208, 10.408], [8.566, 10.673, 4.886], [4.455, 1.471, 2.913], [5.18, 9.418, 8.908], [2.626, 2.875, 6.505]]}}, "run_times": ["melt and quench on the learned potential PET-MAD-S 1.6 (with VASP's single points, to correct its pressure), 6 runs (99 to 102 atoms): 6,360 to 7,064 s each on 4 vCPUs (AMD EPYC).", "r²SCAN+rVV10 relaxation in VASP, 6 runs (99 to 102 atoms): 376 to 716 s each on 16 vCPUs (AMD EPYC).", "r²SCAN response to a field in VASP, 4 runs (99 to 102 atoms): 1,175 to 1,687 s each on 16 vCPUs (AMD EPYC).", "r²SCAN+rVV10 force constants in VASP, 4 runs (99 to 102 atoms): 729 to 962 s each on 16 vCPUs (AMD EPYC).", "r²SCAN+rVV10 elastic constants in VASP, 6 runs (99 to 102 atoms): 966 to 1,246 s each on 16 vCPUs (AMD EPYC).", "HSE06 levels in VASP, 4 runs (99 to 102 atoms): 131 to 273 s each on 16 vCPUs (AMD EPYC, Intel Xeon).", "r²SCAN optical spectrum in VASP, 4 runs (99 to 102 atoms): 446 to 663 s each on 16 vCPUs (AMD EPYC, Intel Xeon)."]}